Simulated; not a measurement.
{"formula": "PbBi6O4(PO4)4", "space_group": "P-1", "property": "Seebeck coefficient against doping and temperature", "of": {"carriers": "holes"}, "method": {"name": "Boltzmann equation at a constant relaxation time, on HSE06's bands with spin–orbit coupling, as our own script fitted them to its levels and r²SCAN's", "program": "The DFT code and BoltzTraP2 26.3.1", "known_error": "In our only tests with gaps over 1 eV in r²SCAN, on three oxides and TiCoSb, whose gaps reach 2.2 eV, it fell short of all 14 measured coefficients, typically by a third. Our checks add no k-points between the lines that a note describes, so a value can occasionally be off by several times what they show, above all where many bands cross near an edge, as in a supercell."}, "notes": ["Each mass is that of one parabolic band with as many holes and the same conductivity or Seebeck coefficient.", "The values without an axis are for grains of all orientations side by side. In so low a symmetry the axes are the conductivity's principal ones, which are found anew at each doping and temperature.", "While one sign of carrier conducts, the coefficient depends on how the relaxation time changes with energy, and not on its length. The second set of values has scattering in proportion to the density of states, which in doped crystals missed measurements by more, nearly always falling short, and sometimes had the wrong sign.", "Doping only moves the Fermi level in the static crystal's bands, which is crude at 10²¹ per cm³. Phonon drag and polarons are left out, and whether the crystal can be so doped or so heated isn't calculated.", "The remaining notes are on the crystal's structure and ground state.", "With spin–orbit coupling a gap in r²SCAN is usually too narrow, so it needn't be nearer the real one than the gap without."], "caution": "Some of these results are doubtful; see the notes after them.", "values": {"net_doping_per_cm3": [1e+18, 1e+19, 1e+20, 1e+21], "seebeck_coefficient_microvolt_per_K": {"300 K": [652, 454, 261, 97], "600 K": [740, 542, 345, 157], "900 K": [786, 588, 390, 197]}, "seebeck_coefficient_with_scattering_by_density_of_states_microvolt_per_K": {"300 K": [589, 391, 198, 43], "600 K": [683, 485, 288, 107], "900 K": [739, 541, 344, 155]}, "seebeck_coefficient_by_axis_microvolt_per_K": {"best conducting": {"300 K": [653, 456, 263, 104], "600 K": [743, 545, 348, 159], "900 K": [784, 586, 388, 193]}, "second": {"300 K": [639, 441, 247, 77], "600 K": [716, 518, 321, 138], "900 K": [772, 573, 377, 200]}, "third": {"300 K": [677, 479, 285, 117], "600 K": [771, 573, 375, 179], "900 K": [810, 611, 412, 202]}}, "conductivity_over_relaxation_time_1e18_per_ohm_m_s": {"300 K": [0.0071, 0.071, 0.69, 5.2], "600 K": [0.0048, 0.048, 0.47, 4.0], "900 K": [0.0036, 0.036, 0.35, 3.1]}, "conductivity_over_relaxation_time_by_axis_1e18_per_ohm_m_s": {"best conducting": {"300 K": [0.0098, 0.098, 0.94, 7.4], "600 K": [0.0067, 0.067, 0.66, 5.7], "900 K": [0.005, 0.05, 0.5, 4.5]}, "second": {"300 K": [0.0081, 0.081, 0.77, 5.4], "600 K": [0.0047, 0.046, 0.45, 3.6], "900 K": [0.0031, 0.031, 0.31, 2.7]}, "third": {"300 K": [0.0035, 0.035, 0.34, 2.8], "600 K": [0.0029, 0.029, 0.29, 2.6], "900 K": [0.0025, 0.025, 0.25, 2.2]}}, "fermi_level_below_the_valence_band_top_eV": {"300 K": [-0.13, -0.07, -0.01, 0.08], "600 K": [-0.33, -0.22, -0.09, 0.04], "900 K": [-0.56, -0.38, -0.2, 0.0]}, "conductivity_mass_in_electron_masses": {"300 K": [4.0, 4.0, 4.1, 5.4], "600 K": [5.9, 5.9, 6.0, 7.1], "900 K": [7.9, 7.9, 8.0, 9.0]}, "seebeck_mass_in_electron_masses": {"300 K": [3.4, 3.4, 3.4, 3.5], "600 K": [3.4, 3.4, 3.4, 3.3], "900 K": [3.2, 3.2, 3.2, 3.1]}, "highest_power_factor_over_relaxation_time_1e10_W_per_m_K2_s": {"300 K": 5.9, "600 K": 10, "900 K": 12}, "doping_at_that_power_factor_per_cm3": {"300 K": 4e+20, "600 K": 7e+20, "900 K": 1e+21}, "seebeck_coefficient_at_that_power_factor_microvolt_per_K": {"300 K": 161, "600 K": 181, "900 K": 197}, "gap_of_these_bands_eV": 4.15}, "structure": {"cell": {"a": 6.999, "b": 7.636, "c": 9.217, "alpha": 107.31, "beta": 93.13, "gamma": 112}, "sites": [["Pb", "1a", 0, 0, 0], ["Bi", "2i", 0.1952, 0.6944, 0.6726], ["Bi", "2i", 0.3307, 0.124, 0.5088], ["Bi", "2i", 0.4378, 0.7904, 0.085], ["P", "2i", 0.0473, 0.2691, 0.7566], ["P", "2i", 0.3478, 0.4016, 0.259], ["O", "2i", 0.0458, 0.7874, 0.4157], ["O", "2i", 0.1258, 0.827, 0.1593], ["O", "2i", 0.1319, 0.2673, 0.2812], ["O", "2i", 0.1484, 0.5002, 0.8328], ["O", "2i", 0.2113, 0.178, 0.7589], ["O", "2i", 0.3266, 0.9043, 0.9], ["O", "2i", 0.3564, 0.332, 0.0857], ["O", "2i", 0.3778, 0.6232, 0.3164], ["O", "2i", 0.4437, 0.9697, 0.6339], ["O", "2i", 0.4805, 0.6219, 0.6455]], "relaxed_in": "r²SCAN", "starting_structure": "a measured one from the Crystallography Open Database"}, "ground_state": {"method": "r²SCAN", "program": "dft", "energy_above_hull_meV_per_atom": 0, "magnetic_order": "none"}, "notes_on_the_results": {"notes": ["The bands are r²SCAN's, corrected by a fit to HSE06's own levels at 37 k-points. Near the edges the fit misses a point that is left out of it by about 4 meV, on average.", "The bands have a gap of 4.15 eV, against a gap of 3.40 eV in r²SCAN with spin–orbit coupling.", "Within 0.3 eV of their top, the valence bands have maxima at the zone-boundary point k = (0.5, 0, −0.5) (one valley), at the zone-boundary point k = (0.5, 0, 0) (one valley, 0.14 eV lower), at a point near k = (−0.03, 0.27, 0.08) (2 valleys, 0.28 eV lower) and at the zone-boundary point k = (0.5, 0, 0) (one valley, 0.29 eV lower). Here k is in the reciprocal axes of the conventional cell. Valleys with a barrier of under 15 meV between them count as one. Where two bands cross, the interpolation can make the crossing look like a valley.", "The sums count the calculated bands' states within 1.2 eV of the band edges, with BoltzTraP2's limit on the Fermi function's argument (fd._FD_XMAX) set to 60. For the second set, our script finds the mean squared velocity at each energy in bins of 0.005 meV, on up to eight randomly shifted k-meshes.", "BoltzTraP2 interpolated the bands from 1,259 k-points that symmetry leaves distinct, and misses further points near the edges by about 1 meV. The crystal's lattice planes lie up to 8.6 Å apart, so each k-point near a band edge was put on a line of 16 across the zone, at right angles to those planes. As a check, the sums were repeated with lines of half as many, and with a Fourier series that is smoother from one line to the next, each time with other random shifts. That changes the given tables of Seebeck coefficients and conductivities by 3% or less, with a coefficient's size taken as at least 86 μV/K and at most 500.", "The highest power factor is sought among the dopings of 10¹⁷ to 10²¹ per cm³ that give the coefficient the carriers' own sign, and leave the Fermi level within 0.5 eV of the gap. At 900 K it is still rising at one of those limits.", "The remaining notes are on the crystal's structure and ground state.", "Without spin–orbit coupling, a wide gap in r²SCAN of an oxide of Bi is typically within about 10% of the measured edge of absorption."]}, "run_times": {"this_property": ["r²SCAN+SOC single point with band energies, 7 runs (31 atoms, 24 k-points): from 30 s (bands at 7 k-points) to 4.1 min (bands at 49 k-points) on 16 vCPUs (Intel Xeon), summing to 11 min.", "Gaussian-process model of a hybrid's correction to the bands, 3 runs: 1 to 2 s each on 4 vCPUs (AMD EPYC), summing to 5 s.", "HSE06+SOC single point with band energies, 5 runs (31 atoms, 12 k-points, bands at 6 k-points, light settings): 2.0 to 4.8 min each on 32 vCPUs (Intel Xeon), summing to 15 min.", "r²SCAN+SOC single point with band energies, 17 runs (31 atoms, 24 k-points, bands at 62 k-points): 67 s to 3.5 min each on 16 vCPUs (Intel Xeon), summing to 33 min.", "BoltzTraP2, band interpolation and Boltzmann transport, 3 runs (31 atoms, 17 bands): from 20 s (631 irreducible k-points) to 36 s (1,259 irreducible k-points) on 4 vCPUs (AMD EPYC), summing to 83 s.", "BoltzTraP2, band interpolation and search for valleys (31 atoms, 17 bands, 211 irreducible k-points): 2 s on 4 vCPUs (AMD EPYC).", "Together these used 20 vCPU-hours."]}}